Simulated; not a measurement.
{"formula": "La2NiGaSi2", "space_group": "Imm2", "property": "optical response and colour of a metal", "method": {"name": "r²SCAN", "program": "dft", "known_error": "In our tests on 21 metals, its reflectance near 633 nm missed the measured one by 4 percentage points in the median, but by 19 to 28 in copper, TiN and AuAl₂, and in an earlier test by 38 in VN."}, "notes": ["The spectrum is that of independent particles, without local fields or spin–orbit coupling. The free electrons' damping isn't calculated, but taken as 0.1 eV. The transitions between bands are smeared by 0.1 eV, and their lifetimes, which would smooth peaks and dips, are left out.", "A reflectance is a flat surface's at normal incidence, and the colour is that of its mirror reflection in daylight. They and ε are means over polarisations. The film is free-standing and has that mean ε, and the sunlight is AM1.5G. The sphere is far smaller than the wavelength, and a value for a range is a mean over photon energy.", "r²SCAN misplaces the f levels of La, so the transitions from or to them are unreliable.", "The lowest plasmon is taken as the first energy at which ε₁ rises through zero with an ε₂ under 2, or under 5 if that zero is sharp. The strongest peak of energy loss can lie far higher. Over 8 eV ε₁ often grazes zero, so the plasmon can be many eV wide, and another zero could have counted. Its energy hasn't been tested against measurement."], "structure": {"cell": {"a": 4.267, "b": 4.19, "c": 14.453}, "sites": [["La", "2a", 0, 0, 0], ["La", "2b", 0, 0.5, 0.2597], ["Ni", "2a", 0, 0, 0.4187], ["Ga", "2b", 0, 0.5, 0.6711], ["Si", "2a", 0, 0, 0.5783], ["Si", "2b", 0, 0.5, 0.8422]], "relaxed_in": "r²SCAN", "starting_structure": "a calculated one, made by putting other elements into a structure from the Materials Project or the Crystallography Open Database and relaxing it with the learned potential PET-OMat"}, "values": {"unscreened_plasma_energy_of_free_electrons_eV": 2.73, "least_unscreened_plasma_energy_over_polarisations_eV": 2.36, "polarisation_of_plasmon_and_onset": "along b", "lowest_plasmon_eV": 13.72, "interband_onset_eV": null, "reflectance_percent": {"450 nm": 45, "550 nm": 47, "633 nm": 45, "650 nm": 46}, "permittivity_at_633_nm": {"ε1": 5.8, "ε2": 16}, "interband_ε2": {"0.5 eV": 35, "0.75 eV": 35, "1 eV": 27, "1.25 eV": 19, "1.5 eV": 15, "2 eV": 17, "3 eV": 12, "5 eV": 9.5}, "colour_CIELAB": {"L*": 74, "a*": -1, "b*": 2, "C*": 2}, "sunlight_absorbed_by_an_opaque_piece_percent": 51, "daylight_through_a_10_nm_film_percent": 27, "width_of_hyperbolic_range_eV": 0.0, "absorption_of_a_small_sphere_in_water_um2_per_um3": {"400 to 700 nm": 15, "700 to 1350 nm": 6.4}, "mean_interband_ε2_from_800_to_2500_nm": 25}, "ground_state": {"method": "r²SCAN", "program": "dft", "energy_above_hull_meV_per_atom": 43, "magnetic_order": "none"}, "notes_on_the_results": {"notes": ["The free electrons' plasma energy is 2.73 eV (2.7 along a, 3.1 along b and 2.4 along c). The plasmon is given for light polarised along b, where the crystal conducts best. That polarisation's ε₁ first rises through zero at 0.60 eV, but with an ε₂ of 33 that is too damped to count as a plasmon. The lowest zero that is sharp, or has little loss, is the plasmon at 13.72 eV.", "For light polarised along b, the ε₂ of the transitions between bands is already over 1 at 0.3 eV, the lowest energy that is looked at, so no onset is given. A clear window, in which it stays under 1 just above the plasmon, is looked for only where the plasmon lies under 5 eV.", "At 633 nm, depending on the polarisation, it reflects 42% along a, 43% along b and 52% along c, a contrast of 10 points.", "The absorption of a small sphere of it in water has no strong, clear peak between 0.5 and 5 eV, but rises to 52 μm² per μm³ by 5 eV. The sphere's plasmon needs ε₁ near −3.5 and a small ε₂.", "From 4.34 eV to 5.18 eV, ε₁ is negative for one polarisation and positive for another, and that is the widest of several such stretches. But to count as hyperbolic it has to be larger in size than ε₂ in both, and no such range is 0.05 eV wide. Within that stretch it comes nearest at 4.48 eV, where ε is 1.8 + 8.9i along a, −2.1 + 12i along b and 1.6 + 10i along c."]}, "run_times": {"this_property": ["r²SCAN single point with independent-particle optics (6 atoms, 480 k-points, 67 empty bands, k·p interpolation between the k-points): 19 min on 4 vCPUs (AMD EPYC)."]}}